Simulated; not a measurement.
{"property": "how strain changes a hop's barrier", "host": "bixbyite In2O3", "formula": "In2O3", "defect": "Ca on a site of In paired with a vacancy of In", "symbol": "Ca_In–v_In", "method": "Plane-wave PAW DFT, in a supercell of 160 sites with one k-point away from Γ, Gaussian smearing of 0.01 eV and no symmetry, at 0 K and without vibrations, dispersion or spin–orbit coupling. The starts are the lowest form and the highest saddle of the lowest path for long-range travel that a search with elastic bands had found in r²SCAN, without strain and with an older build. That path keeps the vacancy within 5.0 Å of the guest. r²SCAN relaxed the atoms to 0.005 eV/Å without strain, and to 0.01 at each strain of the series. The saddle, to twice those forces, came from a minimum-mode search that tested its curvature and order once but not its ends, and was mostly followed by relaxations across that mode and our own Newton steps along it. HSE06 and PBEsol each moved the atoms again, without strain. Each method has its own lattice and elastic constants, and its cutoff's middle is 570 eV in r²SCAN, 510 eV in HSE06 and 510 eV in PBEsol. Each relaxed cell was searched for lower electronic states. A strained one starts from the unstrained structure and magnetic order, so another form may come lower under strain. Dipoles come from the stress less the perfect supercell's, averaged over the defect's own symmetry. Charged formation energies have Kumagai and Oba's correction, with r²SCAN's static permittivity and its slope in the strain. Their dipoles take the band edge's own slope, in place of the program's estimated offset. A barrier is a plain difference of energies.", "known_error": "This kind missed its check against measurements. The main methods missed five measured migration volumes, all small, by 93% of their mean size on average. Only one was in a host with a gap, germanium, where r²SCAN has the right sign but over twice the size. No saddle's anisotropy was checked. A migration volume can depend on the supercell's size, mostly in oxides and Ge. In r²SCAN a larger supercell changed 13 of 77 migration volumes by over 10% and 0.5 Å³, with a median of 19% among those. Ten of them were among the 32 in oxides, and two among the five in Ge.", "definitions": "Strain and stress are positive in tension. The conventional cell's a lies along x and its b in the plane of x and y, and tensors are listed as xx, yy, zz, yz, xz and xy. The elastic dipole is minus the formation energy's slope in the strain, with the atoms' chemical potentials fixed. The relaxation volume is that energy's slope in the pressure, where 1 Å³ is 6.24 meV/GPa. It's the crystal's change of volume at a fixed number of sites. An atom's listed neighbours are only its nearest, and may leave out bonds that are over about a tenth longer. So these volumes and the series leave out the new site that a vacancy's atom may take elsewhere, which its formation volume and enthalpy would include. A charged defect's values depend on where its electrons go, and have the Fermi level tied to the valence band's top unless they name the conduction band. Where a strain splits either edge, dipoles and slopes take its mean. The barrier is the saddle's energy over the lowest form's, which needn't lie beside it, and leaves out the defect's formation. The migration dipole is the saddle's less the mean over the lowest form's orientations, and a positive migration volume means that pressure raises the barrier. Under biaxial strain the crystal is a film on the named plane with a free face, and under uniaxial stress a bar along the named direction with free sides, both by linear elasticity. Slopes are for the printed orientation under each equivalent plane or direction. The series takes at each sign the one that lowers the energy most, as if the defect could turn, and does so for the form and the saddle separately, so it gives the easiest copy of this hop, which needn't be enough for long-range travel. The barrier's slopes hold only while a strain splits the lowest form's orientations by less than kT.", "notes": ["The guest and the vacancy have formal charges of one sign, so the pair may not stay together.", "Another saddle on the path lay within 0.15 eV of this one, and could become the highest under strain.", "Another form lay within 0.15 eV of the lowest, and could fall below it under strain.", "This charge needn't be the stable one at a given Fermi level.", "In r²SCAN the correction for the charge's images gives +6 Å³ of the relaxation volume of the lowest form, which is less sure for that.", "In r²SCAN the correction for the charge's images gives +6 Å³ of the relaxation volume of the saddle, which is less sure for that."], "host_crystal": {"space_group": "Ia-3", "a_b_c_Å": {"r²SCAN": [10.157, 10.157, 10.157], "HSE06": [10.139, 10.139, 10.139], "PBEsol": [10.161, 10.161, 10.161]}, "volume_per_atom_Å3": {"r²SCAN": 13.1, "HSE06": 13.03, "PBEsol": 13.11}, "bulk_modulus_GPa": {"r²SCAN": 169, "HSE06": 171, "PBEsol": 159}, "elastic_constants_in_r²SCAN_GPa": {"C11": 254, "C12": 127, "C44": 65}, "band_gap_eV": {"r²SCAN": 1.67, "HSE06": 2.64, "PBEsol": 1.04}, "gap_under_pressure_meV_per_GPa": {"r²SCAN": 33.7, "HSE06": 37.1, "PBEsol": 33.1}}, "lowest_form": {"charge": -4, "net_spin_μB": 0, "structure_in_r²SCAN": {"point_group_within_0.1_Å": "1", "in_words": "One Ca has 6 O at 2.13 to 2.40 Å, and lies on a site of In, which in the perfect crystal has 6 neighbours at a mean 2.19 Å. A site of In, which in the perfect crystal has 6 neighbours at a mean 2.18 Å, is empty, with 6 O at 2.43 to 2.52 Å from its middle. The host's other largest moves are O by 0.35 Å, O by 0.31 Å and O by 0.30 Å.", "nearest_atoms_Å": ["Ca 1.25 0.00 1.43", "O 0.30 1.24 -0.02", "O 2.48 -1.05 -0.14", "O -0.35 -1.42 2.34", "O 2.93 1.40 2.31", "O 0.01 1.50 2.80", "O 2.56 -1.52 2.74", "O -2.85 -1.15 -2.89", "O -2.41 -1.47 0.18", "O 0.22 -1.60 -2.59", "O -2.74 1.62 -0.26", "O -0.07 1.49 -3.09"]}, "Bader_charges_and_volumes_in_r²SCAN": "Ca +1.57 e and 11.5 Å³; the perfect host's In +1.96 e and 12.3 Å³; the perfect host's O -1.30 e and 13.6 Å³", "elastic_dipole_eV": {"r²SCAN": [16.4, 17.8, 16.7, -2.7, 1.5, -3.3], "HSE06": [18.5, 20.0, 18.8, -2.5, 1.3, -3.2], "PBEsol": [14.4, 15.9, 14.8, -2.4, 1.2, -2.9]}, "relaxation_volume_Å3": {"r²SCAN": 16.1, "HSE06": 17.9, "PBEsol": 15.1}, "relaxation_volume_with_the_Fermi_level_at_the_conduction_band_Å3": {"r²SCAN": -5.5, "HSE06": -5.8, "PBEsol": -6.1}}, "saddle": {"charge": -4, "net_spin_μB": 0, "structure_in_r²SCAN": {"point_group_within_0.1_Å": "1", "in_words": "One Ca has 6 O at 2.15 to 2.39 Å, and lies 0.16 Å from a site of In, which in the perfect crystal has 6 neighbours at a mean 2.18 Å. One In lies between the sites, with 1 O at 1.93 Å and 2 O at 2.10 Å. A site of In, which in the perfect crystal has 6 neighbours at a mean 2.19 Å, is empty, with 6 O at 2.19 to 2.58 Å from its middle. A site of In, which in the perfect crystal has 6 neighbours at a mean 2.19 Å, is empty, with 6 O at 2.20 to 2.43 Å from its middle. The host's other largest moves are O by 0.39 Å and O by 0.33 Å.", "nearest_atoms_Å": ["Ca -0.81 -1.26 -2.00", "In 0.10 0.68 1.13", "O 0.02 0.28 -0.75", "O 0.51 2.43 2.23", "O -1.79 0.11 1.83", "O 2.59 -0.01 1.87", "O 0.29 -2.93 -1.05", "O 0.36 -2.05 1.92", "O 0.61 -0.08 -3.43", "O -2.01 -2.59 -3.51", "O -2.42 -2.19 -0.55", "O -2.30 0.30 -3.04", "O -2.35 2.62 -1.08", "O -2.46 3.02 1.92", "O 0.71 3.01 -0.67", "O 3.38 -2.63 -0.66", "O 3.00 0.48 -1.12"]}, "Bader_charges_and_volumes_in_r²SCAN": "Ca +1.58 e and 11.3 Å³; In +1.85 e and 14.8 Å³", "elastic_dipole_eV": {"r²SCAN": [12.7, 15.0, 21.4, 1.2, -1.1, 4.8], "HSE06": [15.2, 17.3, 24.0, 0.7, -1.2, 5.1], "PBEsol": [11.1, 12.9, 18.9, 1.2, -0.9, 4.4]}, "relaxation_volume_Å3": {"r²SCAN": 15.5, "HSE06": 17.6, "PBEsol": 14.4}, "relaxation_volume_with_the_Fermi_level_at_the_conduction_band_Å3": {"r²SCAN": -6.1, "HSE06": -6.1, "PBEsol": -6.8}}, "hop": {"largest_moves_between_its_ends": "In by (2.5, -2.9, -0.3) Å", "barrier_eV": {"r²SCAN": 2.15, "HSE06": 2.18, "PBEsol": 2.02}, "migration_dipole_eV": {"r²SCAN": [-4.1, -1.8, 4.6, 1.2, -1.1, 4.8], "HSE06": [-3.8, -1.7, 5.0, 0.7, -1.2, 5.1], "PBEsol": [-3.8, -2.1, 4.0, 1.2, -0.9, 4.4]}, "migration_volume_Å3": {"r²SCAN": -0.4, "HSE06": -0.2, "PBEsol": -0.6}, "slopes_of_the_barrier": {"meV_per_%_of_biaxial_strain": {"(0 0 1)": {"r²SCAN": 105, "HSE06": 103, "PBEsol": 98}, "(0 1 0)": {"r²SCAN": -22, "HSE06": -28, "PBEsol": -22}, "(1 0 0)": {"r²SCAN": -69, "HSE06": -70, "PBEsol": -57}}, "meV_per_%_of_strain_under_uniaxial_stress": {"[1 1 0]": {"r²SCAN": -27, "HSE06": -32, "PBEsol": -25}, "[1 -1 0]": {"r²SCAN": 99, "HSE06": 102, "PBEsol": 91}, "[1 0 -1]": {"r²SCAN": -22, "HSE06": -25, "PBEsol": -20}, "[1 0 1]": {"r²SCAN": 6, "HSE06": 6, "PBEsol": 5}, "[0 1 -1]": {"r²SCAN": -7, "HSE06": -15, "PBEsol": -4}, "[0 1 1]": {"r²SCAN": -40, "HSE06": -32, "PBEsol": -35}}}, "classical_rates_with_an_assumed_prefactor_of_1e13_per_s": {"at_400_°C": {"log10_of_hops_per_s": {"r²SCAN": -3.1, "HSE06": -3.3, "PBEsol": -2.1}, "factor_at_1_GPa_of_pressure": {"r²SCAN": 1.0, "HSE06": 1.0, "PBEsol": 1.1}, "range_of_the_methods_in_decades": 1.2}}}, "agreement_of_the_methods": "Each of the defect's volumes and slopes has 3 methods. Of the 13 that aren't close to zero, they agree on every sign, and their range is a median 18% of the largest size.", "series_in_r²SCAN": {"hydrostatic_pressure": {"volume_change_%": [-1.5, 0.0, 1.5], "pressure_GPa": [2.63, 0.0, -2.44], "lowest_form": {"mean_distance_from_Ca_to_its_4_nearest_O_Å": [2.252, 2.268, 2.284], "mean_distance_from_an_empty_site_of_In_to_its_neighbours_Å": [2.44, 2.473, 2.504]}, "saddle": {"mean_distance_from_Ca_to_its_6_nearest_O_Å": [2.284, 2.299, 2.315], "mean_distance_from_an_empty_site_of_In_to_its_neighbours_less_any_that_has_left_its_site_Å": [2.341, 2.362, 2.383]}, "barrier_eV": [2.139, 2.149, 2.154]}, "biaxial_strain_on_(0 0 1)_unless_another_is_named": {"strain_%": [-2.0, -1.0, 0.0, 1.0, 2.0], "stress_GPa": [-5.35, -2.6, 0.0, 2.47, 4.81], "volume_change_per_unit_strain": 1.0, "lowest_form": {"plane": ["(0 1 0)", "(0 1 0)", null, "(1 0 0)", "(1 0 0)"], "mean_distance_from_Ca_to_its_4_nearest_O_Å": [2.249, 2.258, 2.268, 2.28, 2.295], "mean_distance_from_an_empty_site_of_In_to_its_neighbours_Å": [2.436, 2.454, 2.473, 2.496, 2.52]}, "saddle": {"plane": ["(0 0 1)", "(0 0 1)", null, "(1 0 0)", "(1 0 0)"], "mean_distance_from_Ca_to_its_6_nearest_O_Å": [2.28, 2.289, 2.299, 2.313, 2.329], "mean_distance_from_an_empty_site_of_In_to_its_neighbours_less_any_that_has_left_its_site_Å": [2.33, 2.346, 2.362, 2.375, 2.391]}, "barrier_eV": [1.964, 2.057, 2.149, 2.071, 1.953]}, "uniaxial_stress_along_[1 1 0]_unless_another_is_named": {"strain_%": [-1.0, 0.0, 1.0], "stress_GPa": [-1.76, 0.0, 1.7], "volume_change_per_unit_strain": 0.34, "lowest_form": {"direction": ["[1 1 0]", null, "[1 -1 0]"], "mean_distance_from_Ca_to_its_4_nearest_O_Å": [2.263, 2.268, 2.27], "mean_distance_from_an_empty_site_of_In_to_its_neighbours_Å": [2.466, 2.473, 2.483]}, "saddle": {"direction": ["[1 -1 0]", null, "[0 1 1]"], "mean_distance_from_Ca_to_its_6_nearest_O_Å": [2.296, 2.299, 2.303], "mean_distance_from_an_empty_site_of_In_to_its_neighbours_less_any_that_has_left_its_site_Å": [2.357, 2.362, 2.364]}, "barrier_eV": [2.095, 2.149, 2.151]}}, "run_times": ["r²SCAN relaxation and search for lower states of the perfect supercell, in the DFT code (160 atoms): 91 s on 16 vCPUs (AMD EPYC).", "r²SCAN relaxation and search for lower states, in the DFT code (159 atoms): 220 s on 16 vCPUs (Intel Xeon).", "r²SCAN relaxations and searches for lower states under strain of the perfect supercell, in the DFT code, 7 runs (160 atoms): 135 to 301 s each on 16 vCPUs (AMD EPYC).", "r²SCAN relaxations and searches for lower states under strain, in the DFT code (159 atoms): 1,417 s on 16 vCPUs (Intel Xeon).", "r²SCAN saddle search and search for lower states, in the DFT code (159 atoms): 887 s on 16 vCPUs (Intel Xeon).", "r²SCAN saddle searches and searches for lower states under strain, in the DFT code (159 atoms): 1,772 s on 16 vCPUs (Intel Xeon).", "HSE06 relaxation and search for lower states of the perfect supercell, in the DFT code (160 atoms): 33 s on one H200.", "HSE06 relaxation and search for lower states, in the DFT code (159 atoms): 33 s on one H100.", "HSE06 saddle search and search for lower states, in the DFT code (159 atoms): 38 s on one H100.", "PBEsol relaxation and search for lower states of the perfect supercell, in the DFT code (160 atoms): 94 s on 8 vCPUs (AMD EPYC).", "PBEsol relaxation and search for lower states, in the DFT code (159 atoms): 192 s on 8 vCPUs (Intel Xeon).", "PBEsol saddle search and search for lower states, in the DFT code (159 atoms): 195 s on 8 vCPUs (AMD EPYC)."]}